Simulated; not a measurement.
{"formula": "Sr2CaAg2Al7", "space_group": "R-3m", "property": "surface energy and work function", "of": {"face": "(0 1 -1 2)", "termination": "AgAl2, with Sr at 0.24 Å beneath it as cut"}, "method": {"name": "r²SCAN on a slab", "program": "dft", "known_error": "In our r²SCAN tests, work functions were 0.2 eV too low on average and up to 0.7 (37 faces of 16 crystals), and five elements' mean surface energies within 21% of measurement; compounds' are untested."}, "notes": ["The surface stress is rough: in our test on one face of a metal, it went from 0.8 to 1.9 N/m with the mesh and the thickness.", "The cut breaks 14.5 Sr–Al (3.34 to 3.43 Å), 7.3 Ag–Al (2.75 Å), 7.3 Al–Al (2.82 Å), 7.3 Ca–Al (3.58 Å), 3.6 Ag–Ag (3.30 Å), 3.6 Ca–Ag (3.30 Å) and 3.6 Sr–Sr (3.54 Å) bonds per nm², for the two new faces together.", "The slab is bare and stoichiometric. A learned potential (PET-OMat) chose its cut and starting positions, from which r²SCAN relaxed it. A reconstruction may have been missed, and no other thickness was tried."], "values": {"surface_energy_J_per_m2": 0.83, "work_function_eV": 3.2, "tensile_surface_stress_averaged_over_directions_N_per_m": 1.2, "outer_atoms_move_out_from_slab_middle_A": {"Ag": -0.18, "Al": -0.17}}, "structure": {"cell": {"a": 5.71, "c": 27.244}, "sites": [["Sr", "6c", 0, 0, 0.1432], ["Ca", "3a", 0, 0, 0], ["Ag", "6c", 0, 0, 0.3356], ["Al", "3b", 0, 0, 0.5], ["Al", "18h", 0.1644, 0.8356, 0.2539]], "relaxed_in": "r²SCAN", "starting_structure": "a calculated one from the Open Quantum Materials Database", "slab": {"atoms": 36, "thickness_A": 13.9, "surface_cell": {"a": 5.71, "b": 9.66, "gamma": 90.0}}}, "ground_state": {"method": "r²SCAN", "program": "dft", "energy_above_hull_meV_per_atom": 38, "magnetic_order": "none"}, "run_times": {"this_property": ["The learned potential PET-OMat, first guess at the structure, which DFT may not use (12 atoms): 11 s on 4 vCPUs (AMD EPYC).", "The learned potential PET-OMat, screening and relaxations of candidate slabs, 3 runs (at most 112 atoms): from 49 s (1 face) to 2.6 min (12 faces) on 16 vCPUs, summing to 5.0 min.", "r²SCAN relaxation in a fixed cell, 5 runs (cell with vacuum): from 32 s (24 atoms, 49 k-points, 4 steps) to 2.4 min (72 atoms, 16 k-points, 5 steps) on 16 vCPUs (Intel Xeon), summing to 7.5 min.", "r²SCAN single point, 10 runs: from 18 s (12 atoms, 840 k-points) to 3.3 min (72 atoms, 30 k-points, cell with vacuum) on 16 vCPUs, summing to 14 min.", "Together these used 7.1 vCPU-hours.", "These runs were for 5 cuts of its faces together."]}}